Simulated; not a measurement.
{"reaction": "[ZnH(OtBu)]2 → 2 ZnH(OtBu)", "what": "Splitting the dimer of (tert-butoxo)hydridozinc, in the gas", "ligands": {"OtBu": "tert-butoxo"}, "about": "Each species is calculated as one uncharged molecule in vacuum, in its lowest form found, whatever its form in a real solid, liquid or vapour. Molecules are chosen to fill series, and some have never been made.", "series": ["Splitting the dimer of Zn(OtBu)Z, in the gas", "Splitting the dimer of ZnHZ, in the gas"], "method": {"program": "The DFT code, in Gaussian basis sets, with all electrons and scalar relativity (X2C).", "structures": "Shapes, conformers and spins were searched with the learned potential OrbMol-v2. The lowest few of each spin were then relaxed in PBE0-D3(BJ), which also gave the harmonic vibrations. That used x2c-TZVPPall on C and H, and the energies' basis on other atoms.", "energies": "Single points on those structures, each with a search for lower electronic states, in x2c-TZVPPall (quadruple zeta from K on) with added diffuse functions, and with no counterpoise correction. Open shells are unrestricted, and so is a singlet where that lowers it. Each species has the spin that is lowest in ωB97M-V, which is the main method. ωB97M(2) is a double hybrid.", "CCSD(T)": "On restricted Hartree–Fock orbitals, in x2c-TZVPPall, plus MP2's change on going to x2c-QZVPPall with added diffuse functions. Hf to Hg instead have cc-pwCVTZ-PP and cc-pwCVQZ-PP, with core potentials. The valence is correlated, with any shells just under it, and the rest is frozen. It isn't extrapolated to a complete basis.", "thermal_terms": "An ideal gas at 1 bar, of rigid rotors with PBE0-D3(BJ)'s unscaled harmonic vibrations. The entropy of modes under about 100 cm⁻¹ is damped by Grimme's formula. Only one conformer counts, so entropies and free energies of floppy molecules are rough. All the methods share these terms, and the spin–orbit shift.", "charges_and_bond_orders": "Intrinsic charges and spin populations come from the DFT code's own form of intrinsic atomic orbitals, and bond orders are Wiberg–Mayer indices in similar orbitals.", "spin_orbit_coupling": "Only degenerate radicals' first-order lowering is counted, from their PBE0 orbitals, or for a free atom from the DFT code's built-in PBE atom."}, "check_against_measurements": "This reaction counts as unchecked, as the check had too few cases like it. On 20 measured enthalpies of splitting dimers (halides of Li, Na, K, Al, Ga, In, Sn and Fe, and Al2Me6), ωB97M-V is off by a mean of 5 kJ/mol (3.1%), and passes the marks that were set beforehand.", "check_of_the_search": "Of 139 random reactions that were searched again, with 2.5 times the effort and other random starts, 0 of 263 species and 2 of 32 saddles came out over 4 kJ/mol lower. The largest fall in a barrier was 41 kJ/mol (13%). The reaction enthalpies moved by a mean of 0.1 kJ/mol (0.04%). That leaves out 1 whose repeat hadn't ended.", "products_less_reactants": {"enthalpy_at_298_K_kJ_per_mol": {"ωB97M-V": 170.4, "PBE0-D3(BJ)": 164.2, "r²SCAN-D4": 168.1, "ωB97M(2)": 171.5, "CCSD(T)": 187.0}, "agreement": "The 5 values agree on its sign. They span 23 kJ/mol, or 13% of ωB97M-V's.", "its_parts_kJ_per_mol": {"ωB97M-V electronic energy": 175.5, "spin–orbit shift": 0.0, "PBE0-D3(BJ) zero-point energy": -3.7, "heating to 298 K": -1.4}, "PBE0-D3(BJ)_entropy_at_298_K_J_per_mol_K": 185, "ωB97M-V_Gibbs_energy_at_1_bar_kJ_per_mol": {"298 K": 115, "500 K": 76, "700 K": 37}, "D3(BJ)_dispersion's_part_of_PBE0's_value_kJ_per_mol": 20.5}, "ceilings_on_the_rate": {"method": "A rough ceiling, as no path was searched: the equilibrium constant, times the rate at which the two products would rejoin if every collision of hard spheres 5 Å across did so, and at most kT/h. A barrier to rejoining, a change of spin or the need to line up makes the real rate lower, perhaps by powers of ten. It's the forward rate alone, in the high-pressure limit, so a small molecule at a reactor's pressure can be far slower, and a surface far faster. The rates aren't checked against measurements, and an error of 10 kJ/mol changes one 8-fold at 300 °C. The methods share their entropies, whose error can be tenfold too, and isn't in the spread.", "200 °C": {"log10_of_the_rate_per_s": {"ωB97M-V": 0.4, "PBE0-D3(BJ)": 1.1, "r²SCAN-D4": 0.7, "ωB97M(2)": 0.3, "CCSD(T)": -1.4}, "spread_across_methods_in_powers_of_ten": 2.5, "in_ωB97M-V": {"set_by": "the products' parting", "ΔH_kJ_per_mol": 168, "log10_of_the_prefactor_of_exp(−ΔH/RT)_per_s": 18.9}}, "300 °C": {"log10_of_the_rate_per_s": {"ωB97M-V": 3.7, "PBE0-D3(BJ)": 4.3, "r²SCAN-D4": 3.9, "ωB97M(2)": 3.6, "CCSD(T)": 2.2}, "spread_across_methods_in_powers_of_ten": 2.1, "in_ωB97M-V": {"set_by": "the products' parting", "ΔH_kJ_per_mol": 166, "log10_of_the_prefactor_of_exp(−ΔH/RT)_per_s": 18.8}}, "400 °C": {"log10_of_the_rate_per_s": {"ωB97M-V": 6.0, "PBE0-D3(BJ)": 6.5, "r²SCAN-D4": 6.2, "ωB97M(2)": 5.9, "CCSD(T)": 4.7}, "spread_across_methods_in_powers_of_ten": 1.8, "in_ωB97M-V": {"set_by": "the products' parting", "ΔH_kJ_per_mol": 164, "log10_of_the_prefactor_of_exp(−ΔH/RT)_per_s": 18.7}}}, "species": [{"species": "[ZnH(OtBu)]2", "name": "(tert-butoxo)hydridozinc dimer", "formula": "C8H20O2Zn2", "spin": "singlet", "starts_relaxed": {"by the learned potential": 64, "by DFT, until clearly higher": 2}, "in_PBE0-D3(BJ)": {"bonds_to_the_centre": [{"ligand": "H", "count": 2, "distances_Å": {"Zn–H": 1.519}, "bond_order": 0.65, "relaxed_force_constant_N_per_m": 222, "ligand's_intrinsic_charge_e": -0.48}, {"ligand": "OtBu", "count": 2, "binds": "bridging", "distances_Å": {"Zn–O": [1.933, 1.942]}, "sum_of_those_bonds'_orders": 0.4, "ligand's_intrinsic_charge_e": -0.78}], "angles_degrees": {"H–Zn–O": [139, 141], "O–Zn–O": [81]}, "distance_between_the_centres_Å": 2.953, "bond_order_between_the_centres": 0.0, "centre's_charge_e": {"intrinsic": 1.26, "Bader": 1.01}, "dipole_moment_D": 0.02, "highest_filled_level_eV": -7.48, "orbital_gap_eV": 7.24, "zero_point_energy_kJ_per_mol": 695.3, "entropy_at_298_K_J_per_mol_K": 563, "strongest_harmonic_infrared_bands_[cm⁻¹,km/mol]": [[460, 340], [978, 308], [1219, 291], [1949, 245], [3132, 196]], "atoms_Å": "Zn 0.000 0.000 0.000; H 0.427 0.391 1.405; C -2.554 1.970 0.031; C -2.494 1.250 -1.306; C -2.346 2.254 -2.440; C -3.743 0.404 -1.506; O -1.362 0.391 -1.314; H -3.413 2.641 0.073; H -1.650 2.564 0.189; H -2.640 1.254 0.851; H -3.196 2.939 -2.475; H -2.289 1.737 -3.401; H -1.436 2.842 -2.308; H -3.832 -0.333 -0.706; H -4.643 1.022 -1.508; H -3.694 -0.126 -2.460; Zn -0.747 -0.755 -2.756; H -1.143 -1.105 -4.180; C 1.732 -2.828 -2.732; C 1.759 -1.988 -1.465; C 1.766 -2.888 -0.237; C 2.978 -1.076 -1.461; O 0.589 -1.183 -1.425; H 2.613 -3.469 -2.793; H 0.845 -3.465 -2.750; H 1.714 -2.190 -3.618; H 2.650 -3.529 -0.223; H 1.769 -2.287 0.676; H 0.878 -3.523 -0.230; H 2.956 -0.412 -2.327; H 3.904 -1.652 -1.492; H 2.990 -0.463 -0.556"}}, {"species": "ZnH(OtBu)", "name": "(tert-butoxo)hydridozinc", "formula": "C4H10OZn", "spin": "singlet", "starts_relaxed": {"by the learned potential": 32, "by DFT, until clearly higher": 2}, "in_PBE0-D3(BJ)": {"bonds_to_the_centre": [{"ligand": "H", "count": 1, "distances_Å": {"Zn–H": 1.497}, "bond_order": 0.67, "relaxed_force_constant_N_per_m": 242, "ligand's_intrinsic_charge_e": -0.44}, {"ligand": "OtBu", "count": 1, "distances_Å": {"Zn–O": 1.764}, "bond_order": 0.38, "relaxed_force_constant_N_per_m": 342, "ligand's_intrinsic_charge_e": -0.75}], "angles_degrees": {"H–Zn–O": [175]}, "centre's_charge_e": {"intrinsic": 1.2, "Bader": 0.94}, "dipole_moment_D": 0.95, "highest_filled_level_eV": -7.31, "orbital_gap_eV": 6.85, "zero_point_energy_kJ_per_mol": 345.8, "entropy_at_298_K_J_per_mol_K": 374, "strongest_harmonic_infrared_bands_[cm⁻¹,km/mol]": [[497, 68], [1018, 115], [1230, 145], [2038, 108], [3104, 75]], "atoms_Å": "Zn 0.000 0.000 0.000; H -0.261 -0.152 -1.466; C 0.843 0.209 3.991; C 0.759 -0.566 2.682; C -0.189 -1.750 2.837; C 2.144 -1.057 2.277; O 0.258 0.328 1.714; H -0.146 0.577 4.269; H 1.506 1.067 3.873; H 1.223 -0.418 4.800; H 0.144 -2.434 3.621; H -0.249 -2.318 1.903; H -1.190 -1.396 3.088; H 2.091 -1.624 1.341; H 2.580 -1.710 3.036; H 2.812 -0.207 2.126"}}], "notes_on_the_results": {"remarks": ["The dimer is bridged by 2 OtBu."]}, "run_times": ["search over shapes, conformers and spins, with the learned potential OrbMol-v2, 2 runs (16 to 32 atoms): 76 to 422 s each on 4 vCPUs (AMD EPYC).", "PBE0-D3(BJ) relaxations and vibrations, in the DFT code (32 atoms): 563 s on 16 vCPUs (AMD EPYC).", "single points in four functionals, with PBE0's charges and bond orders, in the DFT code (32 atoms): 204 s on 16 vCPUs (AMD EPYC).", "PBE0-D3(BJ) relaxations and vibrations, in the DFT code (16 atoms): 127 s on 8 vCPUs (AMD EPYC).", "single points in four functionals, with PBE0's charges and bond orders, in the DFT code (16 atoms): 87 s on 8 vCPUs (AMD EPYC).", "CCSD(T) in a triple-zeta basis, and MP2 in a quadruple-zeta one, in the DFT code (32 atoms): 84 s on one H100.", "CCSD(T) in a triple-zeta basis, and MP2 in a quadruple-zeta one, in the DFT code (16 atoms): 179 s on 16 vCPUs (AMD EPYC)."]}